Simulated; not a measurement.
{"what": "The passage of one Re atom through monolayer 1T-HfS₂ with no defect.", "series": ["Metals through monolayer 1T-HfS₂ with no defect (the metal changes)", "Re through openings in monolayer 1T-HfS₂ (the opening changes)", "Re through sheets with no defect (the sheet changes)"], "method": "Plane-wave PAW DFT in our DFT code, with a smooth cutoff about 420 eV, Gaussian smearing of 0.01 eV, a dipole correction and a search for lower electronic states at each minimum and top. Structures, and every value that names no other method, are from r²SCAN+rVV10 on Γ alone, at its own lattice constant. The values of HSE06+rVV10, rev-vdW-DF2, RPBE are single points at those structures, and not their own minima or saddles. HSE06's rVV10 has our DFT code's own fitted damping. RPBE has no dispersion. Each value under energies includes the change that r²SCAN+rVV10 gave on a Γ-centred 3×3 k-mesh. The periodic cell is neutral, with one guest, and the sheet free-standing, with no substrate, metal film or field. Energies are static, with no zero-point or thermal terms, and with collinear spin and no spin–orbit coupling.", "search": "The learned potential PET-MAD-S 1.6 proposed the structures: it dropped the atom on up to ten spots of each face (or of one, where they're alike) and put it at 16 random places in the sheet, all within 2.4 Å of the cell's middle, and relaxed 11 ways through, of which 3 had their minima relaxed in DFT. The minima and tops given here were then relaxed in r²SCAN+rVV10, with every atom free and the cell fixed, the tops by a climbing elastic band. The atom was also dropped on any of the usual sites that those lacked in r²SCAN+rVV10 itself. The path is the lowest over all those hops, which may be joined through copies by symmetry. Hops that looked far lower than the highest weren't climbed. No path was tried on which the atom stays behind in place of one of the sheet's, so a lower route may exist.", "lab_check": "The barriers are unchecked, as we found no measured one for a metal's passage through a known opening. Against related measurements, mostly on supported sheets or bulk crystals, r²SCAN+rVV10 missed two of our marks. Taking a top under the free atom's energy plus 0.3 eV as passable, it gave 4 of 5 reported outcomes (3 of them inferred with DFT's help), but not the only one that was blocked, Au at bilayer silica. For K on graphene it gave a binding 46% (0.46 eV) stronger, and a height just over 7% lower, than those on graphite, against marks of 25% and 7%. It met our marks on 6 bond lengths in graphene's holes (1.2% off on average; 4 are EXAFS fits of N-doped carbon powders) and on adatoms' sites and magnetism (5 of 6 right, but not Co's site).", "known_errors": "The search can miss a lower path or minimum. A second one, with other random starts and twice the effort, moved 5 of 58 random cases' barriers by over 0.1 eV: one down by 0.4 eV (53%), and four up by 8 to 14%. Another learned potential led DFT to a barrier over 0.1 eV lower in 2 of 27 (by 4 to 5%), and to such a deeper minimum in 1 of 28 (by 7% of its binding). Cells about twice as large moved 10 barriers by 0.05 eV on average (1.5% of their mean, but 45% of the smallest), and their binding energies by up to 7%, though the cases that depend most on the k-mesh weren't among them. In 4 cases VASP, on the same structures, differed by up to 0.02 eV in the barrier (at most 8%) and up to 0.13 eV in the binding energy (29% of that one).", "definitions": "A minimum counts if the guest has pulled none of the sheet's atoms from its place, or else only where no other was found. A landing is the lowest such one that an atom dropped from that side relaxed into, which can lie within the sheet, or at which the proposed paths stopped at over 1.9 Å from the middle on that side, if the way from there has the same top. A barrier is the path's top over that landing, so it leaves out the energy to get away again afterwards. The binding energy is the free atom's and the empty sheet's, less that of the deepest minimum that counts, which needn't lie on the path. A height is over the sheet's middle plane, as that lies about the atom. The solid metal is hcp Re.", "doubts": ["Some of these results are doubtful; see the notes after them."], "empty_sheet": {"cell": "Hf16S32", "unstrained_lattice_constant_A": 3.633, "faces_are_alike": true, "widest_straight_channel_radius_to_the_nuclei_A": 1.21, "cell_moment_muB": {"r²SCAN+rVV10": 0.0, "HSE06+rVV10": 0.0, "rev-vdW-DF2": 0.0, "RPBE": 0.0}, "highest_filled_and_lowest_empty_level_from_the_upper_vacuum_eV": {"r²SCAN+rVV10": [-6.69, -5.09], "HSE06+rVV10": [-7.04, -4.94]}}, "free_atom_moment_muB": {"r²SCAN+rVV10": 5.0, "HSE06+rVV10": 5.0, "rev-vdW-DF2": 5.0, "RPBE": 5.0}, "energies": {"barrier_from_above_eV": {"r²SCAN+rVV10": 1.9, "HSE06+rVV10": 1.95, "rev-vdW-DF2": 1.68, "RPBE": 1.65}, "binding_energy_eV": {"r²SCAN+rVV10": 3.84, "HSE06+rVV10": 3.56, "rev-vdW-DF2": 4.29, "RPBE": 3.3}, "top_over_the_free_atom_eV": {"r²SCAN+rVV10": -1.94, "HSE06+rVV10": -1.6, "rev-vdW-DF2": -2.61, "RPBE": -1.64}, "deepest_minimum_over_the_solid_metal_eV": {"r²SCAN+rVV10": 4.12}, "top_over_the_solid_metal_eV": {"r²SCAN+rVV10": 6.02}}, "agreement": {"barrier_from_above": "The 4 functionals span 0.30 eV (16% of r²SCAN+rVV10's value), and agree on the sign.", "binding_energy": "The 4 functionals span 0.99 eV (26% of r²SCAN+rVV10's value), and agree on the sign.", "top_over_the_free_atom": "The 4 functionals span 1.01 eV (52% of r²SCAN+rVV10's value), and agree on the sign."}, "rates": {"about": "log₁₀ of the passages a second of an atom at the upper landing, by Arrhenius's law with an assumed, and not calculated, attempt frequency of 10¹³ per second. It leaves out getting away on the far side, and the atom's leaving by easier ways.", "at_100_C": {"r²SCAN+rVV10": -12.7, "HSE06+rVV10": -13.3, "rev-vdW-DF2": -9.7, "RPBE": -9.3, "spread_in_decades": 4.1}, "at_400_C": {"r²SCAN+rVV10": -1.2, "HSE06+rVV10": -1.6, "rev-vdW-DF2": 0.4, "RPBE": 0.6, "spread_in_decades": 2.2}}, "landing_from_above": {"height_A": 2.06, "nearest_neighbours_A": {"S": [2.28, 2.28, 2.28], "Hf": [2.85, 2.86, 2.87]}, "guest_hirshfeld_moment_muB": 0.79, "guest_bader_charge_e": 0.39, "largest_move_of_a_sheet_atom_A": 0.19, "cell_moment_muB": {"r²SCAN+rVV10": 1.0, "HSE06+rVV10": 1.0, "rev-vdW-DF2": 1.0, "RPBE": 1.0}, "highest_filled_and_lowest_empty_level_from_the_upper_vacuum_eV": {"r²SCAN+rVV10": [-5.41, -5.1], "HSE06+rVV10": [-5.76, -4.85]}}, "top_of_the_path": {"height_A": 0.42, "nearest_neighbours_A": {"S": [2.36, 2.36, 2.4], "Hf": [2.53, 2.65, 2.85, 3.24]}, "guest_hirshfeld_moment_muB": 0.58, "guest_bader_charge_e": 0.16, "sheet_bonds_opened": ["Hf–S from 2.54 to 3.98 Å", "Hf–S from 2.54 to 4.28 Å", "Hf–S from 2.54 to 3.54 Å"], "largest_move_of_a_sheet_atom_A": 1.49, "cell_moment_muB": {"r²SCAN+rVV10": 1.0, "HSE06+rVV10": 1.0, "rev-vdW-DF2": 1.0, "RPBE": 1.0}, "highest_filled_and_lowest_empty_level_from_the_upper_vacuum_eV": {"r²SCAN+rVV10": [-5.53, -5.01], "HSE06+rVV10": [-5.87, -4.87]}, "energy_of_bending_the_sheet_alone_eV": 4.96}, "path": {"about": "From above to below, in r²SCAN+rVV10, without the finer mesh. Energies count from the landing from above, and the images' include the smearing's entropy.", "steps": [{"minimum_eV": 0.0, "height_A": 2.06, "nearest_neighbours_A": {"S": [2.28, 2.28, 2.28], "Hf": [2.85, 2.86, 2.87]}}, {"hop": "climbed", "top_eV": 0.4, "images_height_A": [2.06, 1.92, 1.7, 1.17, 1.04], "images_eV": [0.0, 0.24, 0.11, 0.4, 0.34], "images_cell_moment_muB": [1.0, 1.0, 1.0, 1.0, 1.0], "its_dips_relaxed": [{"minimum_eV": 0.11, "height_A": 1.69, "nearest_neighbours_A": {"S": [2.18, 2.41, 2.41], "Hf": [2.71, 2.71, 3.37, 3.45]}}]}, {"minimum_eV": 0.34, "height_A": 1.04, "nearest_neighbours_A": {"S": [2.18, 2.45, 2.58, 2.59], "Hf": [2.65, 2.69, 3.11, 3.16]}}, {"hop": "climbed", "top_eV": 1.75, "images_height_A": [1.04, 1.06, 1.01, 0.88, 0.42, -0.01], "images_eV": [0.34, 0.58, 0.17, 0.72, 1.75, 1.71], "images_cell_moment_muB": [1.0, 1.0, 1.0, 1.0, 1.0, 1.0], "its_dips_relaxed": [{"minimum_eV": 0.17, "height_A": 1.01, "nearest_neighbours_A": {"S": [2.34, 2.35, 2.41, 2.53], "Hf": [2.53, 2.94, 2.97]}}]}, {"minimum_eV": 1.71, "height_A": -0.01, "nearest_neighbours_A": {"S": [2.39, 2.39, 2.5, 2.51], "Hf": [2.51, 2.51, 2.97, 2.98]}}, {"hop": "a copy of another by symmetry", "top_eV": 1.75, "images_height_A": [0.01, -0.42, -0.78, -0.95, -1.01], "images_eV": [1.71, 1.75, 1.1, 0.45, 0.17], "images_cell_moment_muB": [1.0, 1.0, 1.0, 1.0, 1.0]}, {"minimum_eV": 0.17, "height_A": -1.01, "nearest_neighbours_A": {"S": [2.34, 2.34, 2.41, 2.53], "Hf": [2.53, 2.95, 2.96]}}, {"hop": "climbed", "top_eV": 0.74, "images_height_A": [-1.01, -1.04, -1.41, -1.6, -1.75, -1.95, -2.06], "images_eV": [0.17, 0.48, 0.68, 0.6, 0.74, 0.31, 0.0], "images_cell_moment_muB": [1.0, 1.0, 1.0, 1.0, 1.0, 1.0, 1.0], "its_dips_relaxed": [{"minimum_eV": 0.57, "height_A": -1.59, "nearest_neighbours_A": {"S": [2.32, 2.34, 2.5, 2.54], "Hf": [2.51, 2.96, 3.03]}}]}, {"minimum_eV": 0.0, "height_A": -2.06, "nearest_neighbours_A": {"S": [2.28, 2.28, 2.28], "Hf": [2.85, 2.86, 2.87]}}], "higher_paths_tops_eV": [2.36, 2.37]}, "structures": {"about": "Cartesian positions in Å, from r²SCAN+rVV10, of the guest and of 24 of the sheet's atoms about its way.", "cell": [[14.533, 0.0, 0.0], [-7.267, 12.586, 0.0], [0.0, 0.0, 17.0]], "empty": ["Hf -0.91 1.57 0.00", "S 0.91 0.52 1.44", "S -0.91 -0.52 -1.44", "S -0.91 3.67 1.44", "S -2.72 2.62 -1.44", "Hf 2.73 -4.72 0.00", "Hf 0.91 -1.57 0.00", "S 2.73 -2.62 1.44", "S 0.91 -3.67 -1.44", "Hf 2.72 1.57 0.00", "S 4.54 0.53 1.44", "S 2.73 -0.52 -1.44", "Hf 0.91 4.72 0.00", "S 2.72 3.67 1.44", "S 0.91 2.62 -1.44", "Hf 4.54 -1.57 0.00", "S -4.54 -2.62 1.44", "Hf -4.54 1.57 0.00", "S -2.73 0.53 1.44", "S -4.54 -0.52 -1.44", "Hf -0.91 -4.72 0.00", "Hf -2.72 -1.57 0.00", "S -0.91 -2.62 1.44", "S -2.72 -3.67 -1.44"], "landing_from_above": ["Re -0.90 -0.54 2.02", "Hf -0.91 1.51 0.02", "S 1.02 0.60 1.54", "S -0.91 -0.52 -1.57", "S -0.91 3.64 1.44", "S -2.71 2.62 -1.44", "Hf 2.71 -4.70 0.01", "Hf 0.83 -1.53 -0.02", "S 2.69 -2.60 1.43", "S 0.90 -3.66 -1.44", "Hf 2.75 1.58 -0.07", "S 4.53 0.54 1.43", "S 2.71 -0.53 -1.44", "Hf 0.90 4.71 0.01", "S 2.74 3.67 1.43", "S 0.89 2.62 -1.43", "Hf 4.53 -1.57 0.00", "S -4.51 -2.60 1.44", "Hf -4.55 1.58 -0.07", "S -2.82 0.58 1.52", "S -4.53 -0.54 -1.44", "Hf -0.91 -4.76 -0.07", "Hf -2.66 -1.54 0.00", "S -0.92 -2.78 1.55", "S -2.72 -3.66 -1.43"], "top_of_the_path": ["Re 0.00 -0.47 0.29", "Hf -1.13 1.82 0.98", "S 0.96 0.76 2.06", "S -0.88 -0.91 -1.90", "S -0.98 4.08 1.88", "S -2.63 2.56 -0.96", "Hf 2.72 -4.74 -0.25", "Hf 1.41 -1.72 -1.39", "S 2.54 -2.45 0.76", "S 0.89 -4.10 -1.89", "Hf 2.63 1.42 0.18", "S 4.54 0.31 1.41", "S 3.20 -0.22 -1.91", "Hf 0.89 4.73 0.21", "S 2.72 3.61 1.53", "S 0.54 2.15 -0.93", "Hf 4.69 -1.57 -0.26", "S -4.48 -2.62 1.36", "Hf -4.60 1.61 0.26", "S -2.98 0.38 1.75", "S -4.55 -0.34 -1.40", "Hf -0.92 -4.68 -0.11", "Hf -2.63 -1.45 -0.18", "S -0.81 -2.46 1.26", "S -2.75 -3.68 -1.52"]}, "notes_on_the_results": {"doubts": ["The finer k-mesh moved r²SCAN+rVV10's binding energy from 4.15 to 3.84 eV, so it probably depends on the cell's size too."]}, "run_times": ["relaxation with r²SCAN+rVV10 in our DFT code (3 atoms): 8 s on 8 vCPUs (AMD EPYC).", "starting structures, relaxed by the learned potential PET-MAD-S 1.6 (48 atoms): 26 s on 4 vCPUs (AMD EPYC).", "r²SCAN+rVV10 relaxations in our DFT code, with searches for lower electronic states, 17 runs (48 to 49 atoms): 41 to 1,166 s each on 16 vCPUs (AMD EPYC, Intel Xeon).", "a search for resting places and paths, by the learned potential PET-MAD-S 1.6 (49 atoms): 716 s on 8 vCPUs (AMD EPYC).", "r²SCAN+rVV10 climbing elastic band in our DFT code, with a search for lower electronic states at its top, 9 runs (49 atoms): 484 to 1,420 s each on 16 vCPUs (AMD EPYC, Intel Xeon).", "single points in our DFT code, with searches for lower electronic states, by r²SCAN+rVV10, rev-vdW-DF2, RPBE, 4 runs (1 to 49 atoms): 47 to 565 s each on 16 vCPUs (AMD EPYC, Intel Xeon).", "HSE06+rVV10 single point in our DFT code, started from r²SCAN+rVV10's, with searches for lower electronic states, 2 runs (49 atoms): 30 to 64 s each on one H100.", "single points in our DFT code, with searches for lower electronic states, by r²SCAN+rVV10 (48 atoms): 35 s on 16 vCPUs (AMD EPYC).", "HSE06+rVV10 single point in our DFT code, started from r²SCAN+rVV10's, with searches for lower electronic states, 2 runs (1 to 48 atoms): 14 to 26 s each on one H200.", "r²SCAN+rVV10 relaxation of the solid metal in our DFT code (2 atoms): 32 s on 8 vCPUs (AMD EPYC)."]}